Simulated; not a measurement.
{"material": "amorphous SiO₂/largely crystalline HfO₂ with an oxide layer of 50% Li and 50% Sr", "family": "dipole layers between amorphous silica and largely crystalline hafnia", "design": {"dopant": "Sr", "codopant": "Li", "share": 50}, "added_cations_1e14_per_cm2": {"Li": 3.63, "Sr": 3.63}, "method": "Learned potentials made this structure. NEP89 quenched the two films, and PET-MAD relaxed them, and then, with every mass set to 25 u, melted the middle of the stack at 5000 K, held it at 3200 K for 4.5 ps, cooled it to 1400 K in 9 ps and then to 100 K, and relaxed it. r²SCAN at 500 eV (PAW, Γ point, dipole correction) then relaxed it for up to 12 steps, towards 0.12 eV/Å. Atoms tagged 0 stayed where the potentials put them, and those tagged 2 moved as one body. The undoped stacks' and crystalline oxides' values were calculated beforehand in the DFT code, with the same PAW files. A threshold shift is the vacuum step of a blank, which is the same stack with a layer of HfO₂, less this stack's.", "check_against_measurements": "This method missed its check: for six elements, differences between mean shifts were 0.32 V off, where 0.25 was allowed and predicting no change gives 0.44. That supports a large change's direction, and not its size. The other quantities are unchecked. No measured shift was compared for Li. Measured with Sr alone, in other stacks: the most negative of five caps of unknown dose (Kirsch et al., Applied Physics Letters, 2008), whose shifts were 0.25 to 0.6 V in size (Sivasubramani et al., VLSI Symposium 2007).", "limits": "There is no silicon channel, gate metal or fixed charge, and the layer was put at the interface by hand. The potentials have no explicit long-range electrostatics. PET-MAD's energies favour large dipoles more than r²SCAN's do, so it probably exaggerates differences between layers. The slab's free faces can set its gap. The melt's height is fixed by an assumed volume for each oxide, which the added thickness mostly repeats.", "note": "This is one small glass. Its step scatters from glass to glass by 0.6 to 1.2 V, depending on the layer, so only the mean of many is a prediction. A state's shares are as the DFT code divides it among the atoms, and another division would give other shares.", "zero_of_the_shifts": "The blank only adds HfO₂ to HfO₂, which should shift nothing, yet its vacuum step lies 0.26 ± 0.05 V from that of the stack with no layer, for an unknown cause. So the zero of these shifts is unsure by about that much, and those from the blank were mostly more negative than the measured ones.", "threshold_shift_of_all_cells_V": {"mean": -0.884, "standard_error": 0.082, "cells": 128, "mean_from_the_stack_with_no_layer": -0.619}, "r2SCAN": {"vacuum_step_hafnia_less_silica_eV": -0.493, "slab_gap_eV": 4.357, "highest_filled_state_shares": {"O": 0.95, "Si": 0.0, "Hf": 0.05, "Li": 0.0, "Sr": 0.0}, "lowest_empty_state_shares": {"O": 0.39, "Si": 0.0, "Hf": 0.61, "Li": 0.0, "Sr": 0.0}, "threshold_shift_V": -1.348, "largest_force_left_eV_per_angstrom": 0.097, "dopants": {"Li": {"effective_coordination_number": 2.81, "oxygen_bond_angstrom": 1.94, "share_of_its_oxygens_on_Si": 0.58, "share_of_its_oxygens_on_Hf": 0.42}, "Sr": {"effective_coordination_number": 5.12, "oxygen_bond_angstrom": 2.518, "share_of_its_oxygens_on_Si": 0.63, "share_of_its_oxygens_on_Hf": 0.53}}, "Si_O_Si_bridges": 43, "oxygens_on_one_Si": 10, "O_O_bonds": 0}, "structure_from_the_learned_potentials": {"cell_angstrom": [10.5, 10.5, 29.0], "elements": "O Si O Si O O Si Si O Si O Si O O O O Si O O O O Si Si O O O Si O O O O O Si O O O O Si O O O O Si O O Si Si Si O O O Si O O Si O O O O O O Si Si O O O O O Si Si Si Si O Hf O O Hf O O O Hf Hf O O O Hf O Hf O Hf O O Hf O O O O Hf O O O O O Hf Hf O O Hf Hf O O Hf Hf O Hf O O Hf O O O O O O O O Hf O Hf O Hf O O O O O O Hf O O O Hf Hf Hf O Li O Sr Sr Li Sr Sr Li O Li O O O", "tags": "00111000011111000101011110011001010101110110101111110011011000000000001111222222211212111121222212111111212122222222212111122221112212121111211111111111111111", "positions_angstrom": [[10.264, 2.8, 5.746], [2.263, 7.018, 7.29], [5.052, 5.408, 12.459], [7.386, 2.554, 10.562], [2.859, 10.091, 10.927], [3.798, 2.827, 8.535], [10.419, 5.594, 7.785], [8.931, 3.667, 6.254], [3.517, 6.931, 6.287], [9.309, 5.842, 12.32], [4.691, 1.3, 10.425], [4.75, 2.761, 9.785], [6.999, 3.591, 11.743], [5.511, 9.562, 11.264], [2.628, 7.058, 8.87], [5.298, 7.05, 8.111], [6.586, 6.3, 8.703], [10.187, 1.681, 15.23], [7.691, 7.498, 8.768], [9.201, 6.285, 10.759], [1.378, 5.684, 7.107], [0.296, 0.748, 12.799], [3.98, 9.222, 11.796], [8.979, 2.55, 10.193], [0.389, 0.371, 11.15], [4.754, 1.205, 6.593], [3.985, 2.627, 6.93], [7.214, 0.905, 10.655], [1.283, 2.042, 13.0], [5.816, 10.239, 8.564], [1.142, 0.468, 6.376], [3.831, 7.724, 11.162], [9.658, 3.0, 8.816], [3.8, 9.263, 13.366], [2.437, 2.69, 6.382], [2.782, 4.026, 12.988], [10.167, 6.987, 8.562], [6.526, 5.196, 11.762], [6.321, 2.963, 9.395], [7.902, 10.48, 14.908], [7.506, 3.908, 5.468], [1.259, 8.156, 10.807], [5.815, 0.173, 10.148], [3.308, 9.922, 7.686], [9.172, 1.149, 12.953], [5.055, 7.336, 6.524], [1.351, 9.772, 10.394], [9.073, 7.509, 9.688], [6.389, 5.725, 10.225], [7.77, 2.545, 15.109], [9.115, 8.895, 10.454], [3.647, 4.812, 11.906], [1.452, 8.335, 6.782], [1.031, 9.946, 8.782], [2.507, 7.151, 10.46], [4.122, 3.818, 10.763], [5.306, 8.948, 6.3], [2.428, 5.711, 11.233], [7.633, 5.954, 12.679], [5.923, 6.235, 5.658], [10.247, 4.506, 8.968], [1.723, 9.815, 7.361], [6.281, 4.722, 6.229], [6.855, 5.044, 7.719], [4.933, 3.802, 6.301], [8.547, 2.899, 7.637], [9.44, 5.187, 6.564], [0.447, 2.175, 8.231], [0.943, 2.064, 6.661], [4.836, 10.209, 7.258], [2.441, 2.744, 13.987], [8.768, 1.335, 14.598], [2.205, 1.054, 18.001], [0.022, 7.821, 17.266], [0.541, 6.303, 23.468], [0.536, 8.744, 23.53], [9.291, 2.356, 23.107], [2.287, 6.352, 21.51], [4.037, 6.301, 23.467], [2.288, 1.104, 21.526], [2.287, 7.598, 23.099], [2.31, 2.434, 19.334], [1.8, 3.606, 15.227], [9.288, 9.077, 21.717], [9.249, 8.259, 15.75], [5.79, 2.356, 23.108], [4.059, 10.113, 19.77], [5.591, 0.859, 19.396], [4.035, 5.097, 19.964], [2.257, 5.908, 19.401], [5.785, 6.356, 21.509], [8.999, 3.957, 17.357], [0.54, 4.939, 21.992], [2.288, 3.822, 21.71], [7.539, 8.744, 23.532], [0.539, 3.501, 23.526], [7.472, 10.351, 19.907], [9.288, 7.6, 23.1], [7.947, 2.354, 19.21], [6.239, 8.618, 15.974], [8.949, 8.444, 18.333], [6.06, 3.879, 17.546], [3.724, 9.077, 17.159], [9.333, 3.907, 19.274], [4.038, 10.191, 22.008], [0.544, 10.166, 19.83], [9.291, 6.352, 21.513], [2.517, 5.142, 16.341], [7.54, 10.192, 22.01], [5.79, 3.827, 21.713], [7.54, 1.059, 23.485], [2.289, 2.354, 23.108], [0.538, 10.191, 22.009], [9.292, 3.822, 21.708], [7.542, 4.938, 21.989], [0.542, 1.057, 23.485], [4.036, 8.743, 23.528], [9.307, 0.665, 19.365], [4.04, 1.057, 23.483], [3.63, 1.843, 14.408], [1.066, 9.386, 16.89], [2.186, 4.096, 18.183], [1.455, 7.685, 18.877], [5.79, 9.081, 21.72], [7.542, 3.501, 23.523], [5.789, 1.108, 21.526], [5.788, 7.599, 23.099], [10.077, 6.889, 13.264], [7.939, 9.378, 16.705], [3.651, 6.421, 15.293], [4.038, 4.938, 21.991], [2.287, 9.077, 21.717], [7.652, 4.997, 19.867], [9.289, 1.103, 21.527], [8.868, 0.628, 17.409], [7.537, 6.304, 23.463], [3.448, 6.257, 17.802], [2.323, 9.625, 18.565], [0.445, 5.094, 19.88], [4.296, 2.353, 19.501], [4.038, 3.5, 23.524], [7.449, 2.526, 17.155], [4.744, 7.48, 16.696], [5.841, 5.164, 19.013], [0.852, 6.162, 16.297], [9.063, 0.188, 10.447], [0.135, 2.351, 19.449], [4.867, 0.135, 15.274], [9.864, 4.217, 15.063], [0.918, 3.793, 11.96], [1.712, 7.968, 14.123], [8.684, 8.814, 13.191], [8.943, 7.757, 20.118], [0.518, 9.879, 13.556], [0.625, 0.748, 16.502], [9.854, 4.376, 12.589], [6.155, 0.894, 17.443], [6.033, 6.815, 18.072]]}, "structure_after_r2SCAN": {"cell_angstrom": [10.5, 10.5, 29.0], "elements": "O Si O Si O O Si Si O Si O Si O O O O Si O O O O Si Si O O O Si O O O O O Si O O O O Si O O O O Si O O Si Si Si O O O Si O O Si O O O O O O Si Si O O O O O Si Si Si Si O Hf O O Hf O O O Hf Hf O O O Hf O Hf O Hf O O Hf O O O O Hf O O O O O Hf Hf O O Hf Hf O O Hf Hf O Hf O O Hf O O O O O O O O Hf O Hf O Hf O O O O O O Hf O O O Hf Hf Hf O Li O Sr Sr Li Sr Sr Li O Li O O O", "tags": "00111000011111000101011110011001010101110110101111110011011000000000001111222222211212111121222212111111212122222222212111122221112212121111211111111111111111", "positions_angstrom": [[10.264, 2.8, 5.746], [2.263, 7.018, 7.29], [4.991, 5.371, 12.474], [7.367, 2.542, 10.557], [2.834, 10.091, 10.889], [3.798, 2.827, 8.535], [10.419, 5.594, 7.785], [8.931, 3.667, 6.254], [3.517, 6.931, 6.287], [9.25, 5.783, 12.273], [4.672, 1.315, 10.434], [4.743, 2.774, 9.788], [6.94, 3.573, 11.73], [5.47, 9.583, 11.284], [2.628, 7.058, 8.87], [5.298, 7.05, 8.111], [6.586, 6.3, 8.703], [9.909, 1.522, 15.092], [7.691, 7.498, 8.768], [9.134, 6.217, 10.708], [1.378, 5.684, 7.107], [0.107, 0.68, 12.767], [3.93, 9.196, 11.758], [8.958, 2.552, 10.181], [0.318, 0.328, 11.12], [4.754, 1.205, 6.593], [3.985, 2.627, 6.93], [7.19, 0.896, 10.622], [1.1, 1.976, 12.919], [5.816, 10.239, 8.564], [1.142, 0.468, 6.376], [3.851, 7.719, 11.076], [9.658, 3.0, 8.816], [3.657, 9.157, 13.312], [2.437, 2.69, 6.382], [2.663, 3.931, 12.906], [10.167, 6.987, 8.562], [6.458, 5.175, 11.752], [6.311, 2.958, 9.381], [7.645, 10.304, 14.747], [7.506, 3.908, 5.468], [1.249, 8.147, 10.809], [5.782, 0.177, 10.151], [3.308, 9.922, 7.686], [8.965, 1.035, 12.832], [5.055, 7.336, 6.524], [1.317, 9.761, 10.392], [9.063, 7.48, 9.686], [6.341, 5.724, 10.218], [7.469, 2.364, 14.984], [9.09, 8.85, 10.473], [3.58, 4.779, 11.914], [1.452, 8.335, 6.782], [1.031, 9.946, 8.782], [2.493, 7.143, 10.456], [4.098, 3.843, 10.738], [5.306, 8.948, 6.3], [2.398, 5.725, 11.251], [7.578, 5.937, 12.653], [5.923, 6.235, 5.658], [10.247, 4.506, 8.968], [1.723, 9.815, 7.361], [6.281, 4.722, 6.229], [6.855, 5.044, 7.719], [4.933, 3.802, 6.301], [8.547, 2.899, 7.637], [9.44, 5.187, 6.564], [0.447, 2.175, 8.231], [0.943, 2.064, 6.661], [4.836, 10.209, 7.258], [2.268, 2.651, 13.888], [8.481, 1.179, 14.47], [1.754, 0.829, 17.86], [-0.366, 7.605, 17.096], [0.094, 6.036, 23.319], [0.088, 8.478, 23.381], [8.843, 2.09, 22.958], [1.839, 6.086, 21.36], [3.589, 6.035, 23.318], [1.84, 0.838, 21.376], [1.839, 7.332, 22.95], [1.866, 2.216, 19.188], [1.541, 3.452, 15.101], [8.84, 8.81, 21.568], [8.853, 8.021, 15.597], [5.342, 2.09, 22.958], [3.633, 9.845, 19.62], [5.168, 0.612, 19.256], [3.582, 4.829, 19.824], [1.826, 5.679, 19.263], [5.337, 6.09, 21.36], [8.599, 3.75, 17.25], [0.093, 4.673, 21.842], [1.84, 3.556, 21.561], [7.091, 8.478, 23.383], [0.091, 3.235, 23.377], [7.036, 10.106, 19.752], [8.84, 7.334, 22.951], [7.524, 2.11, 19.062], [5.877, 8.46, 15.866], [8.588, 8.292, 18.177], [5.643, 3.683, 17.444], [3.333, 8.877, 17.008], [8.898, 3.662, 19.167], [3.59, 9.925, 21.859], [0.122, 9.915, 19.678], [8.843, 6.086, 21.364], [2.196, 4.974, 16.24], [7.092, 9.926, 21.861], [5.342, 3.561, 21.563], [7.092, 0.793, 23.336], [1.841, 2.088, 22.959], [0.09, 9.925, 21.859], [8.844, 3.556, 21.559], [7.094, 4.672, 21.84], [0.094, 0.791, 23.335], [3.589, 8.476, 23.379], [8.884, 0.412, 19.219], [3.592, 0.79, 23.334], [3.463, 1.762, 14.302], [0.688, 9.156, 16.711], [1.786, 3.888, 18.034], [1.054, 7.464, 18.718], [5.342, 8.814, 21.571], [7.094, 3.235, 23.373], [5.341, 0.842, 21.376], [5.34, 7.332, 22.95], [10.04, 6.84, 13.169], [7.589, 9.202, 16.554], [3.331, 6.254, 15.179], [3.59, 4.672, 21.842], [1.84, 8.811, 21.568], [7.202, 4.738, 19.728], [8.842, 0.837, 21.378], [8.507, 0.458, 17.248], [7.089, 6.038, 23.314], [3.122, 6.059, 17.708], [1.907, 9.4, 18.429], [0.02, 4.843, 19.727], [3.847, 2.078, 19.358], [3.59, 3.233, 23.375], [7.041, 2.346, 17.031], [4.408, 7.302, 16.594], [5.397, 4.989, 18.896], [0.504, 5.94, 16.2], [9.006, 0.147, 10.441], [-0.293, 2.104, 19.324], [4.526, -0.02, 15.232], [9.576, 4.015, 15.008], [0.811, 3.712, 11.912], [1.559, 7.904, 14.082], [8.514, 8.673, 13.101], [8.539, 7.532, 19.949], [0.335, 9.806, 13.509], [0.231, 0.548, 16.419], [9.745, 4.303, 12.538], [5.78, 0.692, 17.313], [5.69, 6.638, 17.972]]}, "run_times": ["melt and quench of 2 cells with the learned potential PET-MAD, 64 runs (158 atoms): 2,682 to 5,552 s each on 4 vCPUs (AMD EPYC, Intel Xeon).", "r²SCAN relaxation, 128 runs (158 atoms): 75 to 1,528 s each on 16 vCPUs (AMD EPYC, Intel Xeon).", "HSE06 single point, 4 runs (158 atoms): 374 to 922 s each on 16 vCPUs (AMD EPYC, Intel Xeon)."]}